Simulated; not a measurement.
{"formula": "Ca2Pt3Ge5", "space_group": "Ibam", "property": "relaxed structure and formation energy", "method": {"name": "r²SCAN", "program": "our DFT code", "known_error": "On alloys and other crystals with few anions or none in our tests, it missed measured formation enthalpies by 0.05 eV per atom and volumes by 1.5% on average. Its competing phases and elements may have used any of our builds. Put on one zero, their energies agreed within 0.13 meV per atom in nine of ten, but about one magnetic run in fifty ended in another state."}, "notes": ["A learned potential took the relaxation's first steps, and DFT finished it. No distortion of lower symmetry was looked for, except any that an order of spins or orbitals brings, so the crystal may be unstable against one.", "The values with spin–orbit coupling rest on a further run, with no atom moved. All the others leave it out. In our tests on six compounds, our DFT code and VASP differed by 0.01 eV per atom on average in the coupling's effect on the formation energy.", "The hull is built from a list of measured and predicted phases of these elements, in the same method. Most of those were relaxed by a learned potential and then loosely by DFT, which in a few left the potential's cell as it was.", "In our tests the cohesive energies of 22 transition metals missed by 0.4 eV per atom on average, and a compound carries its elements' errors in proportion.", "The states at the Fermi level are averaged over about 0.1 eV.", "A label such as Pt1 counts that element's sites, in the structure's order.", "The formation energy is relative to fcc Ca, fcc Pt and diamond Ge.", "Our list of phases has no other structure of this formula, so none was compared."], "values": {"formation_energy_eV_per_atom": -0.736, "energy_above_hull_meV_per_atom": 3, "cohesive_energy_eV_per_atom": 4.8, "band_gap_eV": 0.0, "states_at_fermi_level_per_eV_per_atom": 0.31, "unenhanced_sommerfeld_coefficient_mJ_per_K2_per_mol_of_atoms": 0.74, "density_g_per_cm3": 9.03, "volume_Å3_per_atom": 18.91, "magnetic_order": "none", "formation_energy_with_spin_orbit_eV_per_atom": -0.723, "band_gap_with_spin_orbit_eV": 0.0, "states_at_fermi_level_with_spin_orbit_per_eV_per_atom": 0.32, "dimensions_of_bonding": 3, "is_polar": false, "nearest_neighbours_Å": {"Pt–Ge": 2.43, "Ca–Ge": 3.03}, "neighbours": {"Ca": "10 Ge at 3.03 to 3.38 Å and 7 Pt at 3.17 to 3.55 Å", "Pt1": "6 Ge (4 at 2.55 and 2 at 2.69 Å), 2 Pt at 3.09 Å and 4 Ca at 3.55 Å", "Pt2": "5 Ge (1 at 2.43, 2 at 2.50 and 2 at 2.53 Å) and 4 Ca (1 at 3.17, 2 at 3.32 and 1 at 3.43 Å)", "Ge1": "4 Pt at 2.53 Å, 4 Ge (2 at 3.09 and 2 at 3.23 Å) and 4 Ca at 3.24 Å", "Ge2": "3 Pt (2 at 2.50 and 1 at 2.69 Å), 2 Ge at 2.67 Å and 4 Ca (2 at 3.29 and 2 at 3.38 Å) [3 more Ge at 3.09 to 3.23 Å]", "Ge3": "3 Pt (1 at 2.43 and 2 at 2.55 Å), 2 Ge at 2.67 Å and 4 Ca (1 at 3.03, 1 at 3.22 and 2 at 3.32 Å)"}, "lowest_mixture_of_other_formulas": [{"formula": "CaPt2Ge2", "space_group": "P2_1/c", "share_of_atoms": 0.5, "formation_energy_eV_per_atom": -0.848, "structure_is_from": "OQMD"}, {"formula": "CaPtGe2", "space_group": "Immm", "share_of_atoms": 0.4, "formation_energy_eV_per_atom": -0.787, "structure_is_from": "the Materials Project"}, {"formula": "Ge", "share_of_atoms": 0.1}], "energy_above_that_mixture_meV_per_atom": 3}, "structure": {"cell": {"a": 10.345, "b": 11.84, "c": 6.177}, "sites": [["Ca", "8j", 0.2305, 0.3675, 0], ["Pt", "4a", 0, 0, 0.25], ["Pt", "8j", 0.1121, 0.6383, 0], ["Ge", "4b", 0.5, 0, 0.25], ["Ge", "8g", 0, 0.2275, 0.25], ["Ge", "8j", 0.1561, 0.1034, 0]], "relaxed_in": "r²SCAN", "before_relaxation": {"source": "a calculated one from the Open Quantum Materials Database", "space_group": "Ibam", "cell": {"a": 10.455, "b": 11.92, "c": 6.232}, "sites": [["Ca", "8j", 0.2316, 0.3671, 0], ["Pt", "4a", 0, 0, 0.25], ["Pt", "8j", 0.1136, 0.6378, 0], ["Ge", "4b", 0.5, 0, 0.25], ["Ge", "8g", 0, 0.2285, 0.25], ["Ge", "8j", 0.1559, 0.1032, 0]]}}, "notes_on_the_results": {"notes": ["The relaxed crystal is itself among the listed phases, one from OQMD.", "No lower state came from starting with parallel spins."]}, "run_times": {"relaxation_and_ground_state": ["The learned potential PET-MAD, first guess at the structure, which DFT may not use (20 atoms): 26 s on 4 vCPUs (AMD EPYC).", "Our DFT code, r²SCAN single point, 2 runs (20 atoms): 23 s (24 k-points, spin-polarised) and 31 s (96 k-points, light settings) on 4 vCPUs (Intel Xeon).", "Our DFT code, r²SCAN single point, 3 runs (20 atoms): from 11 s (96 k-points, spin-polarised, light settings) to 23 s (256 k-points) on 16 vCPUs (AMD EPYC), summing to 47 s.", "Our DFT code, r²SCAN relaxation (20 atoms, 96 k-points, 5 steps): 16 s on 16 vCPUs (AMD EPYC).", "Our DFT code, r²SCAN single point with band energies (20 atoms, 144 k-points, bands at 122 k-points): 26 s on 16 vCPUs (AMD EPYC).", "Our DFT code, r²SCAN single point with density of states (20 atoms, 45 k-points, 360-point k-mesh for the density of states): 13 s on 16 vCPUs (AMD EPYC).", "Our DFT code, r²SCAN+SOC single point with density of states (20 atoms, 45 k-points, 360-point k-mesh for the density of states): 40 s on 16 vCPUs (AMD EPYC).", "Together these used 43 vCPU-minutes."]}}